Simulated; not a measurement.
{"compound": "Re(C10H15)(CO)3", "formula": "C13H15O3Re", "g_per_mol": 405.5, "ligands_with_charges_guessed_from_their_bond_lengths": {"C10H15": "CC1=C(C)CC(C)=C(C)[CH-]1, bound by 5 C in the start", "CO": "[C-]#[O+], bound by 1 C in the start"}, "crystal": "This packing is hypothetical. The start is the measured structure of Mn(C10H15)(CO)3 (at 200 K, Rose et al., 2011, doi:10.1039/c1nj20178f; COD 7052727), with its Mn replaced by Re. A real crystal of the compound, if there is one, may pack or join in another way, which would probably make it less volatile. As it's used here, it's in P2_1/c and is made of molecules, with 4 C13H15O3Re in a primitive cell.", "method": "Plane-wave PAW DFT in VASP 6.6.1, at 520 eV, without spin–orbit coupling. rev-vdW-DF2 relaxed the crystal, with its cell and in its starting symmetry unless a mode at Γ proved clearly unstable, and the free molecule. r²SCAN-D4, r²SCAN+rVV10 and, in all but the dearest crystals, PBE0-D4 are single points on those structures. The compound is taken to stay this crystal and to evaporate whole: melting, other crystal forms, the loss of a ligand and decomposition weren't calculated, so a value doesn't show that it can be sublimed. Each molecule is in a cube that keeps it over 9 Å from its images, with a dipole correction. The crystal's k-mesh is 2×2×2 for its energies, in a primitive cell of 9.2×11.9×12.8 Å, and repeats over at least 10.5 Å for its relaxation. PBE0's exact exchange is cut off at 7 Å in both phases. No larger or smaller molecule was tried in the vapour. Every method shares rev-vdW-DF2's harmonic vibrations. The crystal has no thermal expansion or disorder, which overstates the entropy of sublimation and the pressure. The gas is ideal, with one conformer and any mirror image. Above its melting point the real pressure is the liquid's, which is lower. The vibrations come from finite differences, of 0.007 Å in the gas and 0.007 Å in the crystal, in a cell of 256 atoms at one k-point, with Phonopy and no dipole–dipole correction. Imaginary modes count as real, and none as under 8 cm⁻¹. By our own approximation, each group that can turn has a weak further spring, so that its entropy tends to a free rotor's and doesn't grow without limit.", "known_errors": ["In a check against measurements, rev-vdW-DF2 met our marks for enthalpies and temperatures, but missed our mark for changes between like compounds. They're mostly halides, carbonyls, cyclopentadienyls and β-diketonates, with no amide or alkoxide. Some vibrations, single points and gases' shapes were redone after its first scores.", "On 69 measured crystals the enthalpy's mean error was 13% in rev-vdW-DF2, 13% in r²SCAN-D4, 19% in r²SCAN+rVV10 and 11% in PBE0-D4, with biases of +8%, +3%, +17% and +3%. Part of that is the measurements', as two of one compound differ by 13% on average, in the 39 that have several. In rev-vdW-DF2 the change between 92 like pairs was off by 14 kJ/mol (81% of its mean size), with the right sign in 40 of the 53 changes of 10 kJ/mol or more.", "On 29, the kelvins at which a measured pressure is reached were off by 8%, 12%, 8% and 12%, in that order of methods, and the pressures by a mean 1.0, 1.6, 1.0 and 1.7 powers of ten. For the 16 metal-organics, hypothetical packings included, log10 of the calculated pressure over the measured one averaged +1.2, +1.9, +0.1 and +2.4, and 9 M(acac)3's entropies of sublimation were 12 to 20% too high, which r²SCAN+rVV10's high enthalpies offset.", "Hypothetical packings were off by 24% in 25 enthalpies and 15% in 6 temperatures, in rev-vdW-DF2. The worst temperature, ZrBr4's, was off by -44%.", "A second DFT program, our DFT code, repeated 44 early crystals' static energies on the same structures. It differed by a mean 1.5% in r²SCAN+rVV10, but was always lower in rev-vdW-DF2: by 4 to 7% for compounds with carbon, and by up to 18% for halides.", "In small crystals, 680 eV (six tested) or finer grids (five) moved the static energies by 0.6% at most. Another 3 Å on the least vacuum and the mesh's least repeat (eleven) moved them by up to 0.3%, or 2% in SbI3. A larger cell for the vibrations moved six crystals' entropies by up to 1.6%, and their lowest optical modes by up to 7%, but in 39 whose first cell had forces of over 0.04 eV/Å it moved the entropy by up to 6%, and in 17 of those a low mode by 10 to 58%. ", "For a random 30 early molecules of over 35 atoms, a longer search of the gas's shapes, from another seed, gained at most 0.6 kJ/mol (0.3% of the static energy). "], "spin": {"net_unpaired_electrons": "0", "about": "No other spin of the crystal's own molecule was calculated."}, "sublimation": [{"change": "Re(C10H15)(CO)3, crystal → Re(C10H15)(CO)3, gas", "static_energy_kJ_per_mol": {"rev-vdW-DF2": 97.9, "r²SCAN-D4": 91.7, "r²SCAN+rVV10": 105.8, "PBE0-D4": 87.9, "range": "17.9 kJ/mol, 19% of their mean size"}, "enthalpy_at_298_K_kJ_per_mol": {"rev-vdW-DF2": 93.1, "r²SCAN-D4": 86.9, "r²SCAN+rVV10": 101.0, "PBE0-D4": 83.1, "range": "17.9 kJ/mol, 20% of their mean size"}, "entropy_at_298_K_and_1_bar_J_per_mol_K": 207, "zero_point_change_kJ_per_mol": -2.8}], "vapour_pressure_over_the_crystal": {"°C": [25, 75, 125], "log10_Pa": {"r²SCAN-D4": [0.6, 2.8, 4.4], "r²SCAN+rVV10": [-1.9, 0.7, 2.5], "PBE0-D4": [1.3, 3.3, 4.9]}, "K_at_which_it_is_133_Pa_(1_Torr)": {"rev-vdW-DF2": 355, "r²SCAN-D4": 332, "r²SCAN+rVV10": 386, "PBE0-D4": 317, "range": "69 K, 20% of their mean size"}}, "parts_of_the_first_static_energy_kJ_per_mol": {"parting_the_rigid_molecules_in_rev-vdW-DF2": 99.9, "their_relaxing_in_the_gas_in_rev-vdW-DF2": -2.0, "the_D4_term_of_r²SCAN-D4": 54.7, "the_D4_term_of_PBE0-D4": 91.5}, "in_rev-vdW-DF2": {"mean_bonds_Å": {"relaxed_crystal": {"Re–C": 2.182}, "gas": {"Re–C": 2.181}}, "crystal": {"density_g_per_cm3": 2.022, "short_contacts_between_molecules_Å": {"O···H": 2.48, "C···C": 3.36, "O···C": 3.13, "Re···C": 4.35}, "lowest_optical_modes_at_Γ_cm-1": "18 25 26 28 32 34 35 41 41 45 45 46", "space_group": "P2_1/c", "hall_symbol": "-P 2ybc", "cell_Å_and_degrees": [11.91, 9.224, 12.796, 90.0, 108.67, 90.0], "fractional_sites": "Re 0.2240 0.7286 0.3871; O 0.4076 0.8961 0.5738; O 0.9944 0.8348 0.4279; O 0.2258 0.4428 0.5151; C 0.3334 0.8310 0.5076; C 0.0821 0.7928 0.4151; C 0.2247 0.5526 0.4683; C 0.2352 0.0685 0.2802; C 0.5050 0.6487 0.3745; C 0.0298 0.8762 0.1572; C 0.3022 0.4424 0.2608; C 0.3731 0.8561 0.2706; C 0.1731 0.6652 0.2050; C 0.2504 0.9088 0.2647; C 0.3824 0.7009 0.3122; C 0.1532 0.8188 0.2089; C 0.2887 0.6048 0.2598; H 0.2339 0.1288 0.2052; H 0.3098 0.1101 0.3492; H 0.1526 0.0938 0.2975; H 0.5068 0.5414 0.4123; H 0.5507 0.7262 0.4399; H 0.5583 0.6416 0.3180; H 0.0064 0.9611 0.2068; H 0.0234 0.9256 0.0769; H 0.9633 0.7893 0.1417; H 0.3391 0.4108 0.1952; H 0.2160 0.3886 0.2444; H 0.3627 0.4015 0.3394; H 0.4402 0.9227 0.3305; H 0.3906 0.8653 0.1905; H 0.1004 0.5939 0.1604"}, "gas": {"Re(C10H15)(CO)3": {"search": "The learned potential OrbMol-v2 relaxed 40 shaken starts, with any groups turned, and no other isomer tried. DFT relaxed the shape that it has in the crystal's start, and the potential's lowest. They ended within 0.3 kJ/mol.", "ligand_atoms_at_bonding_distance": "Re has 8 C", "dipole_D": 5.6, "symmetry_within_0.3_Å": {"symmetry_number": 1}, "lowest_modes_cm-1": "39 70 78 80 82 88 132 136 148 156 162 176", "structure_Å": "Re 0.141 -0.047 -0.319; O 3.134 -0.189 0.443; O 0.201 -2.482 -2.236; O 0.532 1.864 -2.728; C 2.020 -0.144 0.087; C 0.195 -1.553 -1.523; C 0.400 1.129 -1.827; C 0.208 -2.240 2.371; C 0.581 2.655 1.817; C -2.208 -2.324 0.536; C -1.825 2.688 -0.032; C -0.154 0.301 2.549; C -2.021 0.198 0.384; C -0.405 -0.993 1.795; C -0.221 1.417 1.522; C -1.529 -1.039 0.934; C -1.340 1.438 0.654; H -0.305 -2.522 3.311; H 1.266 -2.068 2.622; H 0.160 -3.100 1.690; H 0.651 3.339 0.961; H 1.605 2.386 2.117; H 0.133 3.212 2.661; H -1.494 -3.137 0.355; H -2.879 -2.648 1.349; H -2.808 -2.188 -0.374; H -2.427 3.283 0.677; H -2.455 2.445 -0.899; H -1.001 3.325 -0.378; H 0.860 0.272 2.980; H -0.858 0.451 3.400; H -2.894 0.190 -0.269"}}}, "run_times": ["r²SCAN single point on a molecule, to choose its spin, in VASP (32 atoms): 72 s on 16 vCPUs (AMD EPYC).", "rev-vdW-DF2 relaxation of a crystal and its cell in VASP (128 atoms): 2,424 s on 16 vCPUs (AMD EPYC).", "rev-vdW-DF2 force constants of a crystal by finite differences in VASP, 9 runs (256 atoms): 3,036 to 12,863 s each on 32 vCPUs (AMD EPYC, Intel Xeon).", "phonons and free energies from the force constants, in Phonopy (128 atoms): 4 s on 4 vCPUs (Intel Xeon).", "single points on a crystal, up to r²SCAN+rVV10, in VASP (128 atoms): 1,303 s on 16 vCPUs (AMD EPYC).", "single points on a crystal, up to PBE0, in VASP (128 atoms): 3,536 s on 32 vCPUs (AMD EPYC).", "rev-vdW-DF2 single point on a molecule in its crystal's shape, in VASP (32 atoms): 120 s on 16 vCPUs (AMD EPYC).", "a search of a molecule's shapes, with the learned potential OrbMol-v2 (32 atoms): 190 s on 8 vCPUs (AMD EPYC).", "rev-vdW-DF2 relaxation of a molecule in VASP, 2 runs (32 atoms): 863 to 1,344 s each on 16 vCPUs (AMD EPYC, Intel Xeon).", "rev-vdW-DF2 force constants of a molecule by finite differences in VASP, 3 runs (32 atoms): 1,677 to 2,067 s each on 16 vCPUs (AMD EPYC, Intel Xeon).", "single points on a molecule, up to r²SCAN+rVV10, in VASP (32 atoms): 599 s on 16 vCPUs (AMD EPYC).", "single points on a molecule, up to PBE0, in VASP (32 atoms): 216 s on 16 vCPUs (Intel Xeon)."]}